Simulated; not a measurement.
{"formula": "CaLaCrSnO6", "space_group": "Pc", "property": "refractive index and optical absorption", "method": {"name": "r²SCAN+U by independent particles, moved to HSE06's gap, without excitons, local fields, phonons or spin–orbit coupling", "program": "dft", "known_error": "We have no test on magnets, and in our tests on 54 other crystals with direct gaps over 1.2 eV, it missed the refractive index measured below the gap by 3% on average."}, "notes": ["In a magnet one shift for all transitions is crude, and those within an ion's own shell, which colour many such crystals, are missing. r²SCAN+U misplaces the f levels of La, so the transitions from or to them are unreliable.", "The onsets share the error of HSE06's gap. In our tests on 44 magnetic insulators of 3d metals, HSE06 missed the measured gap, mostly an edge of absorption, by 0.7 eV on average, and was usually too wide.", "Coordinates of k are in the reciprocal axes of the conventional cell.", "The remaining notes are on the crystal's structure and ground state.", "In our tests on oxides, the gap in r²SCAN with a U missed measured ones by 0.5 eV on average, and was about as often too wide as too narrow.", "r²SCAN+U can choose the wrong magnetic order, or give one to a crystal that really has none."], "values": {"refractive_index_at_long_wavelengths": 2.02, "electronic_permittivity": 4.09, "refractive_index_at_589_nm": 2.06, "refractive_index_at_589_nm_by_polarisation": {"perpendicular to the ab plane": 2.05, "along b": 2.06, "along a": 2.07}, "birefringence_at_long_wavelengths": 0.015, "birefringence_at_589_nm": 0.015, "abbe_number": 37, "onset_of_direct_absorption_at_1_per_μm_eV": 4.37, "onset_above_band_gap_eV": 0.46, "onset_of_direct_absorption_at_10_per_μm_eV": 5.9, "direct_absorption_at_589_nm_per_μm": 0, "efficiency_of_an_ideal_solar_cell_0.5_μm_thick_by_direct_absorption_percent": 0.0}, "structure": {"cell": {"a": 5.531, "b": 5.615, "c": 9.597, "beta": 124.97}, "sites": [["Ca", "2a", 0, 0.2024, 0], ["La", "2a", 0.4782, 0.287, 0.4991], ["Cr", "2a", 0.2375, 0.2501, 0.7501], ["Sn", "2a", 0.7362, 0.2501, 0.2484], ["O", "2a", 0.0748, 0.035, 0.294], ["O", "2a", 0.3906, 0.4597, 0.2013], ["O", "2a", 0.4785, 0.0417, 0.7052], ["O", "2a", 0.5758, 0.2722, 0.9956], ["O", "2a", 0.909, 0.2225, 0.5031], ["O", "2a", 0.9938, 0.4536, 0.7973]], "relaxed_in": "r²SCAN+U (U = 1 eV on Cr)", "starting_structure": "a calculated one from the Alexandria database"}, "ground_state": {"method": "r²SCAN+U", "program": "dft", "energy_above_hull_meV_per_atom": 33, "magnetic_order": "ferromagnetic"}, "notes_on_the_results": {"notes": ["Every transition is moved up by 1.34 eV, which makes the least direct gap 3.93 eV, as in HSE06. That is also its band gap, to within 0.02 eV.", "The transition across r²SCAN+U's least direct gap, at the zone-boundary point k = (0.5, 0.5, −0.5), is forbidden or nearly so: its Kane energy 2|p|²/m is under 0.01 eV. The first transition at that point whose mean Kane energy is 1 eV or more lies 1.81 eV higher.", "Direct absorption that is under 1 per μm, but can still matter in a thick piece, begins at the least direct gap of 3.93 eV.", "The polarisations' onsets lie close together: their spread, from where one reaches 1 per μm to where all do, is 0.03 eV.", "Up to 11 eV, the mean ε₂, smoothed, has peaks of 5.5 at 7.7 eV and 5.5 at 9.7 eV.", "The remaining notes are on the crystal's structure and ground state.", "The gap depends on the magnetic order: on the k-points of the final runs in r²SCAN+U, an order with opposed spins at +1.3 meV per Cr has a gap about 0.3 eV wider than the given order's."]}, "run_times": {"this_property": ["HSE06 single point with band energies (20 atoms, 36 k-points, bands at 6 k-points, spin-polarised): 86 s on 16 vCPUs (AMD EPYC).", "r²SCAN+U single point with independent-particle optics, 2 runs (20 atoms, 192 k-points, spin-polarised): 2.0 min (1 k-point for the optics, 75 empty bands) and 15 min (100 empty bands) on 16 vCPUs (AMD EPYC).", "Together these used 4.9 vCPU-hours."]}}